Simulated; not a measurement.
{"formula": "RuS2", "space_group": "Pa-3", "property": "the gap and the moments in HISS, a hybrid with two range separations", "method": {"name": "a middle-range hybrid, starting from the crystal as relaxed in r²SCAN", "program": "dft", "run_in": "HISS", "in_general": "HISS has exact exchange only at middle range (Lucero et al., 2012). Spin–orbit coupling and zero-point motion are left out. Allowing for those, in our tests it usually beat HSE06 in main-group semiconductors above 1.5 eV (tetrahedral ones mostly within 0.3), copper and silver halides, and wide-gap ionic crystals, though there it stays too narrow. Narrower gaps were too wide, and transition-metal oxides' by up to 3 eV. The DFT code gives the levels and the moments, and our own scripts find the band edges among them.", "caveats": ["The authors of HISS fitted its three parameters partly to the band gaps of a small set of solids, and this crystal may have been among them."]}, "notes": ["The DFT code calculated the crystal as relaxed in r²SCAN, with no atom moved, in HISS, which has exact exchange only at middle range, on PBE: at most 36%, where two electrons are 0.8 Å apart, and none where they meet or are far apart."], "values": {"band_gap_by_HISS_in_eV": 2.29, "excess_of_the_least_direct_gap_over_the_band_gap_by_HISS_in_eV": 0.23}, "structure": {"cell": {"a": 5.632}, "sites": [["Ru", "4a", 0, 0, 0], ["S", "8c", 0.3878, 0.3878, 0.3878]], "relaxed_in": "r²SCAN", "starting_structure": "a measured one from the Crystallography Open Database"}, "notes_on_the_results": {"notes": ["Band gap (HISS): 2.29 eV, indirect, from a point near k = (0.45, 0, 0) to Γ. The least direct gap is 2.52 eV, at Γ. r²SCAN's own gap is 0.87 eV, and its least direct gap is 1.14 eV. Here k is in the reciprocal axes of the conventional cell."]}, "run_times": {"this_calculation": ["HISS single point with band energies (12 atoms, 5×5×5 k-mesh, bands at 5 k-points): 2.2 min on 16 vCPUs (Intel Xeon)."]}}